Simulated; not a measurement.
{"step": "CH2CH* + O* → C2H2* + OH*", "face": "W(110)", "about": "Part of a network of reactions for the thermal atomic layer deposition of W on itself. The slab was cut from the crystal at rev-vdW-DF2's lattice (a = 3.172 Å), and is 6.7 Å thick, with its lowest 50% of atoms held. In rev-vdW-DF2's tests of this slab with Cl, CO and an adatom, a finer k-mesh than the energies' moved an energy of adsorption by up to 0.04 eV (2.1%), a wider cell (where the site was the same) by 0.010 eV (0.5%), and more held layers by 0.02 eV (0.8%), where the percentages are of those energies' mean size.", "method": "Plane-wave PAW DFT in our DFT code. rev-vdW-DF2 made the structures and vibrations, from starts that learned potentials proposed, and r²SCAN+rVV10, optB88-vdW and RPBE are single points on those structures. optB88-vdW is close kin to rev-vdW-DF2, so their agreement shows little, and RPBE has no dispersion, so it binds large fragments too weakly. A star marks what is adsorbed. Each fragment is alone in its cell on a clean face, where a film that grows is crowded and rough. Energies are electronic, with no zero-point energy unless they say so. The slab is W64, with its lowest 32 atoms held, in a cell of 1.14 nm² by 22.5 Å, with a dipole correction. Its k-mesh is 3×3 for structures and 3×3 for energies, which are extrapolated from a Gaussian smearing of 0.2 eV. Each energy had a search for lower electronic states. rev-vdW-DF2's also tested for a magnet, and the other methods have spin only where it found one. Wavenumbers are with the slab held still, so by the reduced mass the stretch of a bond to one of its atoms is too low, by up to about half where that atom is much the lighter. Reactants and products are each at their lowest found, and apart, from runs that aren't among those timed here. Atoms count as bonded within 1.22 times the sum of their covalent radii plus 0.1 Å, and hollows of different stacking aren't told apart.", "search": "The learned potential PET-MAD began 18 scans and 40 guesses with the bonds half made, and refined the lowest, which it also tried at 24 other places. Another learned potential climbed from 32 copies of the lowest tops. DFT tried 3 of the lowest paths, and a lower one may exist. Moves between sites and conformers are taken to be faster than the step. One calculator jumped between all these structures, which is the likely cause of any warning on its trajectory's energy.", "known_errors": ["Against 15 barriers of small molecules on Ru, Rh, Ir and NiAl, derived from measurements (three are those of functionals that match molecular beams, one of them RPBE), the mean absolute error was 0.41 eV (46% of the mean size) in rev-vdW-DF2, 0.50 (55%) in r²SCAN+rVV10, 0.35 (39%) in optB88-vdW and 0.16 (18%) in RPBE. On average rev-vdW-DF2 put the 7 from the gas 0.56 eV (77%) too low, the 5 splittings on the surface 0.29 eV (31%) too low and the 3 recombinations 0.28 eV (22%) too high. In rev-vdW-DF2, 29 differences between them of over 0.2 eV (0.87 on average) were 58% off, and 86% had the right sign. So rev-vdW-DF2 missed our pass mark (0.2 eV and 25%, with differences under 50% off and 85% right in sign). RPBE met it. Trends between faces are barely tested. No measured case had a halogen, a precursor or a large ligand, or was on Mo or a silicide.", "A random 162 steps were searched again on PET-MAD alone, about three times as hard and from another seed. In rev-vdW-DF2 its top was over 0.1 eV lower (about 14% of a typical barrier) in 24, and that much higher in 11. Only 10 of the lower ones were converged saddles that lead to the products, and those were at most 0.5 eV lower.", "As a test of the program alone, VASP made r²SCAN+rVV10 single points on the same structures for 1099 steps of smaller fragments without spin. Its barriers differed from our DFT code's by a mean 0.004 eV (0.6% of their mean size), and by at most 0.03."], "outcome": "The top is a saddle that was converged on DFT's forces, with a negative curvature along its mode. DFT relaxations from its two sides gave the structures before and after it. Those could stop at 0.05 eV/Å, so either may be a shelf and no true minimum.", "top_above_the_reactants_eV": {"rev-vdW-DF2": 1.37, "r²SCAN+rVV10": 1.48, "optB88-vdW": 1.4, "RPBE": 1.4, "range": "0.11 eV, 8% of their mean size (0.11 eV without RPBE)"}, "reaction_energy_eV": {"rev-vdW-DF2": -0.02, "r²SCAN+rVV10": -0.12, "optB88-vdW": 0.01, "RPBE": -0.03, "range": "0.13 eV, of values near zero (0.13 eV without RPBE)", "signs": "too near zero to tell"}, "rates": {"about": "By transition-state theory, at kT/h over the highest in free energy of the top and the two sides, with no tunnelling, diffusion or count of equivalent paths. Where two fragments meet, a constant is per site, and is to be multiplied by both coverages. The adsorbate's atoms vibrate harmonically on a rigid slab, with imaginary modes and those under 50 cm⁻¹ raised to that, which understates the entropy of what is loosely bound.", "°C": [200, 300, 400], "forward": {"rev-vdW-DF2_zero_point_change_to_the_top_eV": -0.1, "rev-vdW-DF2_prefactor_over_the_top_at_300_°C_per_s": "8.8e+12", "log10_rate_constant_per_s": {"rev-vdW-DF2": [-0.6, 1.8, 3.5], "r²SCAN+rVV10": [-1.7, 0.9, 2.7], "optB88-vdW": [-0.9, 1.5, 3.3], "RPBE": [-0.9, 1.6, 3.3], "range": [1.1, 0.9, 0.8], "range_without_RPBE": [1.1, 0.9, 0.8]}}, "backward": {"rev-vdW-DF2_zero_point_change_to_the_top_eV": -0.15, "rev-vdW-DF2_prefactor_over_the_top_at_300_°C_per_s": "7.3e+12", "log10_rate_constant_per_s": {"rev-vdW-DF2": [-0.4, 1.9, 3.6], "r²SCAN+rVV10": [-2.6, 0.1, 2.0], "optB88-vdW": [-0.5, 1.9, 3.5], "RPBE": [-0.8, 1.6, 3.3], "range": [2.2, 1.8, 1.6], "range_without_RPBE": [2.2, 1.8, 1.6]}}}, "in_rev-vdW-DF2": {"apart": {"CH2CH*": "C to 3 W; C to 2 W; H to 1 W", "O*": "O to 3 W", "C2H2*": "C to 3 W (×2)", "OH*": "O to 3 W"}, "along_the_path": {"before": {"eV_against_the_top_on_the_structures_mesh": -0.98, "parting_C3–H4_Å": 1.11, "forming_H4–O6_Å": 2.12, "bonded": "C to 3 W; C to 2 W; O to 3 W"}, "top": {"eV_against_the_top_on_the_structures_mesh": 0.0, "parting_C3–H4_Å": 1.49, "forming_H4–O6_Å": 1.23, "bonded": "C to 3 W; C to 2 W; O to 2 W"}, "after": {"eV_against_the_top_on_the_structures_mesh": -1.29, "parting_C3–H4_Å": 3.42, "forming_H4–O6_Å": 0.98, "bonded": "C to 3 W (×2); O to 3 W"}}, "at_the_top": {"bonds_to_the_slab_Å": {"C1–W(s)": [2.22, 2.26, 2.31], "C3–W(s)": [2.23, 2.23], "O6–W(s)": [2.01, 2.09]}, "own_bonds_Å": {"C1–H2": 1.11, "C1–C3": 1.48, "C3–H5": 1.1, "H4–O6": 1.23}, "bader_charge_e": -1.95, "bader_charges_e": {"C1": -0.73, "H2": 0.06, "C3": -0.62, "H4": 0.39, "H5": 0.05, "O6": -1.1}, "work_function_eV": {"clean": 5.02, "with_it": 4.77}, "d_band_centre_of_the_bonded_atoms_when_clean_eV": 0.0, "largest_move_of_a_slab_atom_Å": 0.16, "wavenumbers_cm-1": "1431i 151 302 309 368 451 479 499 604 695 774 943 981 1062 1148 1322 2898 2964", "structure_Å": "C1 0.00 0.00 1.52; H2 -0.51 0.41 2.42; C3 1.39 -0.47 1.73; H4 1.14 -1.93 1.83; H5 1.88 -0.17 2.67; O6 0.36 -2.83 1.50; W(s) -0.62 -1.67 0.06; W(s) -1.37 0.93 0.05; W(s) 1.39 1.00 0.05; W(s) 2.37 -1.60 0.08; W(s) 0.46 -4.25 0.09"}}, "run_times": ["a search for a fragment's poses with the learned potential PET-MAD (69 atoms): 95 s on 16 vCPUs (Intel Xeon).", "a search for a step's saddles with the learned potential PET-MAD (70 atoms): 1,034 s on 16 vCPUs (AMD EPYC).", "rev-vdW-DF2 search for a saddle and its ends in our DFT code, with the learned potential PET-MAD choosing the steps, 2 runs (70 atoms): 982 to 1,581 s each on 16 vCPUs (AMD EPYC).", "rev-vdW-DF2 relaxation of a slab in our DFT code (64 atoms): 78 s on 16 vCPUs (Intel Xeon).", "rev-vdW-DF2 single point on a slab in our DFT code, with a search for lower electronic states, 3 runs (64 to 70 atoms): 35 to 412 s each on 16 vCPUs (AMD EPYC).", "r²SCAN+rVV10 single point on a slab in our DFT code, with a search for lower electronic states, 2 runs (64 to 70 atoms): 135 to 196 s each on 16 vCPUs (AMD EPYC, Intel Xeon).", "optB88-vdW single point on a slab in our DFT code, with a search for lower electronic states, 2 runs (64 to 70 atoms): 75 to 81 s each on 16 vCPUs (AMD EPYC, Intel Xeon).", "RPBE single point on a slab in our DFT code, with a search for lower electronic states, 2 runs (64 to 70 atoms): 36 to 76 s each on 16 vCPUs (AMD EPYC, Intel Xeon).", "searches for saddles and their ends with a learned potential, and not DFT (70 atoms): 15 s on one shared H100.", "rev-vdW-DF2 force constants of an adsorbate by finite differences in our DFT code (70 atoms): 1,991 s on 16 vCPUs (Intel Xeon)."]}